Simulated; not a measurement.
{"formula": "SrLaInO4", "space_group": "Pca2_1", "property": "electric field gradients and quadrupole couplings", "method": {"name": "r²SCAN", "program": "dft", "known_error": "In our tests on 74 crystals, 83 quadrupole couplings of various elements lay typically 10% from the measured ones, and within 25% four times in five, though small ones can be far off."}, "notes": ["The gradients are for atoms at rest. Vzz is the tensor's principal value of largest size. A coupling is the size of eQVzz/h, for the isotope's tabulated quadrupole moment Q (Stone, IAEA, INDC(NDS)-0833, 2021). A site's number counts its element's sites in the structure's order.", "Spin–orbit coupling is left out, which can move the gradients at and beside In. In our tests it moved some heavy elements' by next to nothing, and Bi's in Bi₂Se₃ by over half.", "The remaining notes are on the crystal's structure and ground state.", "The gap in r²SCAN is typically 20 to 30% too narrow, by our tests."], "caution": "Some of these results are doubtful; see the notes after them.", "structure": {"cell": {"a": 12.557, "b": 5.945, "c": 5.86}, "sites": [["Sr", "4a", 0.1477, 0.2067, 0], ["La", "4a", 0.146, 0.6932, 0.4808], ["In", "4a", 0.0005, 0.2461, 0.4895], ["O", "4a", 0.0281, 0.46, 0.7804], ["O", "4a", 0.0324, 0.9511, 0.69], ["O", "4a", 0.1696, 0.3008, 0.4138], ["O", "4a", 0.1744, 0.7756, 0.0823]], "relaxed_in": "r²SCAN", "starting_structure": "a calculated one from the Materials Project"}, "values": {"sites": {"Sr": {"Vzz_1e21_V_per_m2": 6.14, "asymmetry": 0.82, "isotope": "87Sr", "quadrupole_coupling_size_MHz": 45.3, "highest_NQR_line_MHz": 7.12}, "La": {"Vzz_1e21_V_per_m2": 14.3, "asymmetry": 0.72, "isotope": "139La", "quadrupole_coupling_size_MHz": 71.3, "highest_NQR_line_MHz": 14.4}, "In": {"Vzz_1e21_V_per_m2": 3.95, "asymmetry": 0.1, "Vzz_axis": "at 75° to its shortest bond (to O)", "isotope": "115In", "quadrupole_coupling_size_MHz": 73.7, "highest_NQR_line_MHz": 12.3}, "O1": {"Vzz_1e21_V_per_m2": 5.76, "asymmetry": 0.3, "isotope": "17O", "quadrupole_coupling_size_MHz": 3.57, "highest_NQR_line_MHz": 1.05}, "O2": {"Vzz_1e21_V_per_m2": 5.93, "asymmetry": 0.11, "isotope": "17O", "quadrupole_coupling_size_MHz": 3.67, "highest_NQR_line_MHz": 1.1}, "O3": {"Vzz_1e21_V_per_m2": 3.37, "asymmetry": 0.16, "isotope": "17O", "quadrupole_coupling_size_MHz": 2.09, "highest_NQR_line_MHz": 0.623}, "O4": {"Vzz_1e21_V_per_m2": 2.72, "asymmetry": 0.34, "isotope": "17O", "quadrupole_coupling_size_MHz": 1.68, "highest_NQR_line_MHz": 0.494}}}, "ground_state": {"method": "r²SCAN", "program": "dft", "energy_above_hull_meV_per_atom": 35, "magnetic_order": "none"}, "notes_on_the_results": {"notes": ["Among the atoms of In, Vzz lies along 4 different directions.", "By Löwdin's projections, In's p orbital along the axis of Vzz holds 0.42 electrons, and the two across it 0.43 each on average. These counts move charge from anions to cations, so they compare only between sites with like neighbours, and to about 0.03 electron. In our tests an imbalance of under 0.2 electron followed the gradient poorly.", "Where the asymmetry is near 1, Vzz's sign and axis say little."]}, "run_times": {"this_property": ["r²SCAN single point with electric field gradients (28 atoms, 100 k-points): 20 s on 16 vCPUs (AMD EPYC).", "r²SCAN single point (28 atoms, 100 k-points): 31 s on 16 vCPUs (AMD EPYC).", "Together these used 14 vCPU-minutes."]}}